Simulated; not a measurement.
{"formula": "LaAuBi", "space_group": "P6_3/mmc", "property": "electric field gradients and quadrupole couplings", "method": {"name": "r²SCAN+rVV10", "program": "dft", "known_error": "These runs use's own PAW data, which differ from the ground state's."}, "notes": ["Spin–orbit coupling is left out, which can move the gradients at and beside Au and Bi. In our tests it moved some heavy elements' by next to nothing, and Bi's in Bi₂Se₃ by over half."], "caution": "Some of these results are doubtful; see the notes after them.", "values": {"sites": {"La1": {"Vzz_1e21_V_per_m2": 1.45, "asymmetry": 0.0, "isotope": "139La", "quadrupole_coupling_size_MHz": 7.21, "highest_NQR_line_MHz": 1.54}, "La2": {"Vzz_1e21_V_per_m2": 7.32, "asymmetry": 0.0, "isotope": "139La", "quadrupole_coupling_size_MHz": 36.5, "highest_NQR_line_MHz": 7.81}, "Au": {"Vzz_1e21_V_per_m2": -12.0, "asymmetry": 0.0, "isotope": "197Au", "quadrupole_coupling_size_MHz": 159, "highest_NQR_line_MHz": 79.6}, "Bi": {"Vzz_1e21_V_per_m2": -22.9, "asymmetry": 0.0, "Vzz_axis": "along c", "isotope": "209Bi", "quadrupole_coupling_size_MHz": 234, "highest_NQR_line_MHz": 38.9}}}, "structure": {"cell": {"a": 4.763, "c": 17.158}, "sites": [["La", "2a", 0, 0, 0], ["La", "2b", 0, 0, 0.25], ["Au", "4f", "1/3", "2/3", 0.1662], ["Bi", "4f", "1/3", "2/3", 0.6091]], "relaxed_in": "r²SCAN+rVV10", "starting_structure": "a guess, made by putting other elements into another crystal's structure, and relaxing or resizing it with learned potentials"}, "ground_state": {"method": "r²SCAN+rVV10", "program": "dft", "energy_above_hull_meV_per_atom": 30, "magnetic_order": "none"}, "notes_on_the_results": {"notes": ["The gradients are for atoms at rest. Vzz is the tensor's principal value of largest size. A coupling is the size of eQVzz/h, for the isotope's tabulated quadrupole moment Q (Stone, IAEA, INDC(NDS)-0833, 2021, and for Bi arXiv:2503.19488). A site's number counts its element's sites in the structure's order.", "By Löwdin's projections in the DFT code, Bi's p orbital along the axis of Vzz holds 1.29 electrons, and the two across it 1.25 each on average. These counts move charge from anions to cations, so they compare only between sites with like neighbours, and to about 0.03 electron. In our tests an imbalance of under 0.2 electron followed the gradient poorly.", "The gradient at Au is less sure than the known error says. Those of linear gold(I) were 11 to 38% too small, and those of square-planar gold(III) up to 1.9 mm/s off, most of all where the measured one is near zero.", "At La1, La2 and Au, a coarser mesh of k-points may change the gradient by up to a quarter, or by 0.04 × 10²¹ V/m² where it is small."]}, "run_times": {"this_property": ["r²SCAN+rVV10 single point with electric field gradients (12 atoms, 784 k-points): 99 s on 4 vCPUs (Intel Xeon).", "r²SCAN+rVV10 single point with electric field gradients on a coarser k-mesh as a check (12 atoms, 363 k-points): 46 s on 4 vCPUs (Intel Xeon).", "r²SCAN+rVV10 single point (12 atoms, 363 k-points): 14 s on 16 vCPUs (AMD EPYC).", "Together these used 13 vCPU-minutes."]}}